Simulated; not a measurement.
{"formula": "TlMnBr4", "space_group": "P-1", "property": "effective masses", "method": {"name": "r²SCAN+U+rVV10 without spin–orbit coupling or phonons, as the bare bands' conductivity masses, averaged over each edge's carriers at 300 K", "program": "The DFT code and BoltzTraP2 26.3.1", "known_error": "We have no test on magnets, whose masses depend strongly on the functional and the U."}, "notes": ["A carrier's mass is the harmonic mean over directions.", "The distance to the next band is the least at one k-point, among the states within 0.1 eV of the edge.", "Spin–orbit coupling on its heavy atoms can change the masses markedly.", "The moments are held in their order, which a real crystal may have lost at 300 K. Another order, even of nearly the same energy, can halve or double a heavy mass.", "These masses can depend strongly on the U, and with the same U two codes differed by a quarter in one of our tests. Real carriers in such a crystal may hop as small polarons, which are left out.", "The remaining notes are on the crystal's structure and ground state.", "In our tests on five chlorides and bromides, the gap in r²SCAN with a U was up to 1.5 eV too narrow.", "r²SCAN+U+rVV10 can choose the wrong magnetic order, or give one to a crystal that really has none."], "caution": "Some of these results are doubtful; see the notes after them.", "values": {"electron_mass_mₑ": 1.0, "electron_masses_by_direction_mₑ": {"at 2° from [1−10]": 0.48, "at 4° from [111]": 1.4, "at 32° from [11−1]": 11}, "electron_mass_within_layers_mₑ": 1.2, "electron_density_of_states_mass_mₑ": 1.5, "effective_density_of_conduction_states_at_300_K_per_cm3": 4.8e+19, "distance_to_the_next_conduction_band_of_its_spin_eV": 2.71, "hole_mass_mₑ": 0.99, "hole_masses_by_direction_mₑ": {"at 12° from c": 0.38, "at 12° from a": 2.9, "at 3° from the normal to the ac plane": 20}, "hole_mass_within_layers_mₑ": 0.67, "hole_density_of_states_mass_mₑ": 3.4, "effective_density_of_valence_states_at_300_K_per_cm3": 1.6e+20, "distance_to_the_next_valence_band_of_its_spin_eV": 0.15}, "structure": {"cell": {"a": 3.959, "b": 6.2, "c": 8.161, "alpha": 110.97, "beta": 90.32, "gamma": 102.14}, "sites": [["Tl", "1a", 0, 0, 0], ["Mn", "1f", 0.5, 0, 0.5], ["Br", "2i", 0.1449, 0.2437, 0.4269], ["Br", "2i", 0.3988, 0.7151, 0.1904]], "relaxed_in": "r²SCAN+U+rVV10 (U = 1.7 eV on Mn)", "starting_structure": "a calculated one from the Alexandria database"}, "ground_state": {"method": "r²SCAN+U+rVV10", "program": "dft", "energy_above_hull_meV_per_atom": 120, "magnetic_order": "antiferromagnetic"}, "notes_on_the_results": {"notes": ["The gap of these bands, 0.29 eV, is well under HSE06's, 0.92, but HSE06 can overstate the gaps of such compounds, so either may be the nearer.", "The real crystal may be a metal, without these band edges.", "The magnetic cell is twice as large as the crystal's primitive cell. That folds the bands, so the next band can be the same one, brought from another wavevector."]}, "run_times": {"this_property": ["r²SCAN+U+rVV10 single point with band energies, 5 runs (12 atoms, 108 k-points, spin-polarised): from 22 s (bands at 266 k-points) to 54 s (bands at 320 k-points) on 16 vCPUs, summing to 2.7 min.", "BoltzTraP2, band interpolation and Boltzmann transport (12 atoms, 10 bands, 614 irreducible k-points): 7 s on 4 vCPUs (AMD EPYC).", "Together these used 44 vCPU-minutes."]}}